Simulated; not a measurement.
{"formula": "BaCaGa4O8", "space_group": "Imm2", "property": "point defect", "of": {"defect": "La on Ba's site"}, "method": {"name": "r²SCAN supercell at one k-point, searched from several starting structures in PBEsol, relaxed in VASP, given its energies by single points in our DFT code, corrected for its size, and set against HSE06's band edges", "program": "VASP 6.6.1 for the supercells' structures, with our DFT code for their energies, our DFT code for the band edges and the permittivity, and pydefect 0.10.1 for the correction", "known_error": "Twenty donors' levels were 0.15 eV from measured ones on average, but the seven deeper than 0.1 eV were 0.4 off and the worst 1.4; formation energies were 0.5 eV off for Schottky and Frenkel pairs, nearly all in halides, and a like calculation of neutral oxygen vacancies was 0.8 eV off. All those tests but the oxygen vacancies' had VASP's energies for the supercells, and not our DFT code's. The cells weren't relaxed again in our DFT code, which would usually change the energies only slightly."}, "notes": ["Charges from +1 to −1 were calculated, in a supercell of 56 atoms whose images lie 9.7 Å apart. There, at one mean-value k-point, away from Γ, VASP relaxed eleven defect structures with PBEsol, and then, with r²SCAN, the best at each charge that the defect held. A relaxation stops, often at its first step in the second functional, once it is predicted to gain under 4 meV more in the first or 8 meV in the second, and that gain is counted. One that runs out of steps may have up to 50 meV left. The size correction (after Kumagai and Oba) uses a static permittivity of 10.9 to 11.9 by axis.", "The remaining notes are on the crystal's structure and ground state.", "The gap in r²SCAN is typically 20 to 30% too narrow, by our tests."], "caution": "Some of these results are doubtful; see the notes after them.", "values": {"host_band_gap_eV": 4.93, "stable_charges": [1, 0], "further_charges_may_be_stable": true, "transition_levels": [{"charges": "+1/0", "above_valence_band_eV": null, "below_conduction_band_eV": null}], "formation_energy_with_fermi_level_at_valence_band_top_eV": {"+1": -2.73, "0": null}, "formation_energy_with_fermi_level_in_mid_gap_eV": -0.27, "growth_for_these_energies": {"favours_the_defect": "most", "chemical_potentials_from_elements_at_0_K_eV": {"La": -4.21, "Ba": -3.15}, "in_equilibrium_with": ["solid GaO from our own calculations", "solid CaLaGa₃O₇ (structure by analogy)"]}, "unpaired_electrons": {"+1": 0, "0": 1}}, "structure": {"cell": {"a": 8.235, "b": 9.185, "c": 5.159}, "sites": [["Ba", "2a", 0, 0, 0], ["Ca", "2b", 0, 0.5, 0.4207], ["Ga", "8e", 0.2084, 0.3325, 0.9495], ["O", "4c", 0.1925, 0, 0.5633], ["O", "4d", 0, 0.3262, 0.0786], ["O", "8e", 0.2047, 0.3345, 0.5918]], "relaxed_in": "r²SCAN", "starting_structure": "a measured one from the Crystallography Open Database"}, "ground_state": {"method": "r²SCAN", "program": "our DFT code", "energy_above_hull_meV_per_atom": 0, "magnetic_order": "none"}, "notes_on_the_results": {"notes": ["Aligned by the mean electrostatic potential, HSE06's valence-band top lies 0.77 eV below r²SCAN's, and its conduction-band bottom 0.34 eV above r²SCAN's, whose gap is 3.81 eV with the supercell's settings. Unless it is said below, a deep level stays put while those edges move, so its depth changes by that edge's shift.", "The formation energies and levels are from single points in our DFT code with r²SCAN, at the same k-point, on the structures that VASP relaxed: the perfect cell's and the defect's at charges of +1 and −1, and also as the trapped electron distorts it. The elements' energies are our DFT code's too, as the chemical potentials are. The structures, the spins, the orbitals that decide which states count and the relaxation that follows a capture are VASP's. So are r²SCAN's own gap and band edges above.", "It isn't known whether the defect can turn negative.", "At a charge of +1, it has 10 O at 2.56 to 3.30 Å, where Ba had 10 O at 2.75 to 3.31 Å. At a charge of 0 the defect has the localised electron. 100% of its orbital is on one La. The La's 10 bonds to O, of 2.56 to 3.30 Å, lengthen by between 0.01 and 0.27 Å.", "The following capture's numbers are only for information, and aren't settled, since the energy of one of its two charges isn't. At a charge of 0 the defect can capture a hole from the valence-band top, which frees 4.02 eV. The atoms then move, by 2.7 amu^½ Å in mass-weighted distance, and give 0.97 eV to phonons, so the emission peaks at 3.05 eV. Of that relaxation, 0.45 eV is the correction for the cell's size, mostly for the ions' polarisation beyond it. The motion and its forces are only those within the cell. By the forces that set off that motion, the phonons' mean energy is 48 meV, and so the Huang–Rhys factor is 20. That makes the band 0.51 eV wide at half its height in the cold, and 0.59 eV at 300 K. The two states' parabolas cross 2.4 eV up, which is the classical barrier to capture without light. Any error in HSE06's gap passes into these energies.", "Where La has a partly filled d or f shell, its levels are less sure, since r²SCAN misplaces such a shell. At a charge of −1 the extra electrons spread widely from each of the search's usual starting structures that settled in PBEsol, whose conduction band lies too low. So four distorted starting structures were relaxed again at a k-point where that band lies 0.85 eV higher. The lowest structure that kept those electrons localised was relaxed in r²SCAN at the usual k-point, and kept them there too.", "At a charge of 0 the electron settles on La, whose empty 4f levels r²SCAN puts too low, so that charge's energy and levels aren't settled.", "These numbers aren't settled, and are only for information. With the Fermi level at the valence-band top, the formation energy came out at 1.28 eV at a charge of 0. A localised carrier's energy is from an orbital of the distorted cell without it, and moves with its band edge from r²SCAN to HSE06. Counted from the valence-band top, the runs put the level (+1/0) at 4.02 eV.", "With the Fermi level at the valence-band top, the formation energy is 7.44 eV at a charge of −1. By these runs that charge is never stable, and in a larger cell the defect may not keep it.", "O₂ is taken as no richer than at 1000 K and 1 bar, and all else is at 0 K. With the Fermi level less than 2.73 eV above the valence-band top its energy is below zero, so it would form until it had pushed the Fermi level back.", "Only the nearest neighbours are listed, so longer bonds may be left out. HSE06 often makes so wide a gap too narrow, by a few tenths of an eV or, in the widest, by over 2 eV, so levels may lie further from one edge or both than is given, and one just inside the true gap may be missed. The edges' error also passes into the formation energies of charged states, and of those with a shallow or localised carrier.", "Since r²SCAN puts La's 4f levels too low, the charge of 0 may not be stable at all."]}, "run_times": {"this_property": ["Our DFT code, r²SCAN single point (14 atoms, 45 k-points): 12 s on 4 vCPUs (Intel Xeon).", "Our DFT code, HSE06 single point with band energies (14 atoms, 32 k-points, bands at 1 k-point): 92 s on 16 vCPUs (Intel Xeon).", "Our DFT code, r²SCAN single point with band energies (14 atoms, 144 k-points, bands at 4 k-points): 12 s on 4 vCPUs (AMD EPYC).", "Our DFT code, r²SCAN DFPT Γ-point phonons, permittivity and Born charges with their ground state (14 atoms, 45 k-points, further k-points of its own for the field's response): 32 s on 16 vCPUs (AMD EPYC).", "pydefect, finite-size charge corrections, 15 runs: 2 to 4 s each on 4 vCPUs (AMD EPYC), summing to 41 s.", "Our DFT code, r²SCAN single point, 4 runs (56 atoms, 1 k-point): from 26 s (charged cell) to 41 s on 4 vCPUs (Intel Xeon), summing to 2.2 min.", "Our DFT code, r²SCAN single point with band energies (14 atoms, 144 k-points, bands at 14 k-points): 47 s on 4 vCPUs (Intel Xeon).", "Its runs, timed or not, include those on the perfect crystal, and any on an element, but not those behind its hull of competing phases."]}}